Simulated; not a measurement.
{"material": "AlN with Lu on 8.33% of the cation sites, as a (0001) film at -1% biaxial strain", "wanted": "its permittivity, stiffness and piezoelectric constants", "series": ["AlN with 4 X on cation sites, in a cell of 48 formula units, as a film at -1% strain: the element X changes", "AlN with 4 Lu on cation sites, in a cell of 48 formula units, as a film: the strain changes", "AlN with n Lu on cation sites, in a cell of 48 formula units, as a film at -1% strain: the number n changes"], "method": "Plane-wave PAW DFT in our DFT code, at 0 K, in a neutral periodic cell of 48 formula units, Al44Lu4N48, with a smooth cutoff centred at 570 eV (510 in HSE06). Structures were searched with the learned potential PET-MAD, and relaxed on the forces of r²SCAN+rVV10. The cations are in one fixed quasi-random arrangement. The film is a bulk cell with no surfaces, whose plane is held at this strain from the same composition's stress-free wurtzite phase (positive is tensile). Its height is free. Values in r²SCAN, PBEsol and LDA are each relaxed again in that functional, on its own lattice. Gaps are between the last filled and the first empty level on four k-points that include Γ, after a search for lower electronic states, and HSE06's are on the r²SCAN+rVV10 structures. Optical permittivities and Born charges are by perturbation theory, on k-points that our DFT code refines. The ions' harmonic response, the stiffness and the Berry phases are by finite differences on the k-point (¼, ¼, ¼).", "definitions": "Permittivities are relative and at fixed strain, stiffnesses are at fixed field, and piezoelectric constants are the proper ones. All are those of one domain, with no part from moving walls, hopping defects or a change of phase. Axis 3 is c, from a cation to the anion that it bonds along c, and the tensors are averaged about it. d33f = e33/C33 and e31f = e31 − e33·C13/C33 are a clamped film's, kt² = e33²/(e33² + ε₀·ε33·C33), and the sound speed is the longitudinal one at open circuit. Stiffnesses are the slopes of the stress in the strained state, and C13 is that of σ3. The effective polar frequency is that at which one vibration with all the Born charges' strength would give the ions' part of the permittivity. The shifts are means along axis 3, for a field or a strain along it, and linearity is tested only there. Coordinations are Hoppe's effective ones.", "known_errors": ["Mean errors of r²SCAN+rVV10 against measurements at room temperature, with marks that were set beforehand: undoped wurtzites' stiffness, 5% on 15 values (mark 10%); undoped wurtzites' piezoelectric constants, 17% on 6 values (mark 20%); undoped wurtzites' static permittivity, 8% on 5 values (mark 15%); AlScN's stiffness, 5% on 14 values (mark 10%) and 8% on 6 changes with doping (mark 50%); AlScN's piezoelectric constants e, 10% on 11 values (mark 20%) and 22% on 2 changes with doping (mark 50%); AlScN's piezoelectric constants d, 13% on 7 values (mark 30%); d33 in wurtzite alloys other than AlScN, 57% on 4 values (mark 30%), which misses; their gain in d33, 37% on 6 changes with doping (mark 50%); AlN alloys' coupling, 36% on 7 values (mark 30%) and 65% on 2 changes with doping (mark 50%), which misses; AlN alloys' sound speed, 6% on 5 values (mark 7%) and 20% on 3 changes with doping (mark 50%); AlN alloys' static permittivity, 19% on 8 values (mark 20%); wurtzites' optical permittivity, 12% on 11 values (mark 10%) and 37% on 5 changes with doping (mark 50%), which misses.", "For AlN and its alloys alone, the sizes were off by these amounts: static permittivity −35 to +15% (9 values); constants e −13 to +24% (14 values); constants d −22 to +28% (9 values); coupling −4 to +94% (7 values); stiffness −16 to +14% (19 values); optical permittivity −6 to −3% (3 values).", "Most alloys' measured values are films' or resonators', and laboratories differ by up to about half, so that error may not all be the method's. Strained films, GaN's piezoelectric constants and hosts other than AlN, GaN and ZnO weren't checked against measurements.", "Against denser k-meshes, in three alloys, the semilocal permittivities, stiffnesses and e33 moved by 0.2% at most, and the shears' e by under 2%.", "In 8 polar cells VASP, along our DFT code's patterns of shifts, differed on average by 12.6% in the ions' part of ε33, 1.2% in e33 and 0.3% in C33.", "In 12 nitride alloys, the standard deviation between two or three quasi-random arrangements was 0 to 8% in e33, 1 to 12% in d33f and 0 to 5% in ε33."], "phases": {"wurtzite": {"static_permittivity_33": {"r²SCAN+rVV10": 9.66, "r²SCAN": 9.7, "PBEsol": 10.3, "LDA": 10.04}, "static_permittivity_11": {"r²SCAN+rVV10": 8.04, "r²SCAN": 8.06, "PBEsol": 8.56, "LDA": 8.37}, "optical_permittivity_33": {"r²SCAN+rVV10": 4.6, "r²SCAN": 4.58, "PBEsol": 5.02, "LDA": 4.93}, "optical_permittivity_11": {"r²SCAN+rVV10": 4.4, "r²SCAN": 4.38, "PBEsol": 4.78, "LDA": 4.7}, "e33_C_per_m2": {"r²SCAN+rVV10": 1.49, "r²SCAN": 1.44, "PBEsol": 1.55, "LDA": 1.61}, "e31_C_per_m2": {"r²SCAN+rVV10": -0.69, "r²SCAN": -0.67, "PBEsol": -0.71, "LDA": -0.74}, "e15_C_per_m2": {"r²SCAN+rVV10": -0.38, "r²SCAN": -0.37, "PBEsol": -0.4, "LDA": -0.42}, "d33f_pm_per_V": {"r²SCAN+rVV10": 4.2, "r²SCAN": 4.07, "PBEsol": 4.72, "LDA": 4.7}, "e31f_C_per_m2": {"r²SCAN+rVV10": -1.19, "r²SCAN": -1.15, "PBEsol": -1.27, "LDA": -1.33}, "thickness_coupling_kt2_percent": {"r²SCAN+rVV10": 6.8, "r²SCAN": 6.4, "PBEsol": 7.4, "LDA": 7.9}, "C33_GPa": {"r²SCAN+rVV10": 355, "r²SCAN": 355, "PBEsol": 328, "LDA": 343}, "C11_GPa": {"r²SCAN+rVV10": 383, "r²SCAN": 382, "PBEsol": 356, "LDA": 373}, "C12_GPa": {"r²SCAN+rVV10": 155, "r²SCAN": 152, "PBEsol": 149, "LDA": 158}, "C13_GPa": {"r²SCAN+rVV10": 120, "r²SCAN": 117, "PBEsol": 118, "LDA": 125}, "C44_GPa": {"r²SCAN+rVV10": 108, "r²SCAN": 108, "PBEsol": 98, "LDA": 102}, "sound_speed_along_c_km_per_s": {"r²SCAN+rVV10": 9.59, "r²SCAN": 9.57, "PBEsol": 9.27, "LDA": 9.39}, "gap_eV": {"r²SCAN+rVV10": 4.49, "r²SCAN": 4.51, "PBEsol": 3.79, "LDA": 4.05, "HSE06": 5.27}, "lattice_constants_A": {"r²SCAN+rVV10": [3.125, 5.044], "r²SCAN": [3.129, 5.051], "PBEsol": [3.133, 5.053], "LDA": [3.108, 5.012]}, "what_explains_them_in_r²SCAN+rVV10": {"c_over_a": 1.614, "mean_u": 0.3809, "least_and_most_buckling_of_a_column_A": [0.47, 0.66], "volume_per_cation_site_A3": 21.33, "density_g_per_cm3": 4.152, "by_element": {"Al": {"coordination": 4.0, "bond_A": 1.888, "bader_charge_e": 2.5, "born_charge_11_33_e": [2.55, 2.7], "shift_against_N_pm_per_MV_per_cm": 0.21, "shift_against_N_pm_per_percent_of_strain": 0.81}, "Lu": {"coordination": 4.0, "bond_A": 2.125, "bader_charge_e": 1.92, "born_charge_11_33_e": [2.83, 3.04], "shift_against_N_pm_per_MV_per_cm": 0.3, "shift_against_N_pm_per_percent_of_strain": 2.65}, "N": {"coordination": 3.9, "bond_A": 1.896, "bader_charge_e": -2.45, "born_charge_11_33_e": [-2.58, -2.72]}}, "mean_stress_in_the_plane_GPa": -4.5, "effective_polar_frequency_11_33_per_cm": [666, 597], "ions'_part_of_the_permittivity_33": {"linear": 5.06, "between fields of ±1 MV/cm": 5.06}, "with_the_ions_clamped": {"e33_C_per_m2": -0.51, "C33_GPa": 460}, "ions'_part_of_e33_C_per_m2": {"linear": 2.0, "between strains of ±0.5%": 2.0}}}}, "changes": {"from": "AlN with Lu on 8.33% of the cation sites, as a (0001) film at 0% biaxial strain", "the wurtzite phase's static permittivity along c": {"r²SCAN+rVV10": -0.27, "r²SCAN": -0.25, "PBEsol": -0.3, "LDA": -0.29, "methods_agree_on_the_sign": "yes"}, "the wurtzite phase's e33, in C/m²": {"r²SCAN+rVV10": -0.22, "r²SCAN": -0.21, "PBEsol": -0.23, "LDA": -0.24, "methods_agree_on_the_sign": "yes"}, "the wurtzite phase's d33 with its plane clamped, in pm/V": {"r²SCAN+rVV10": -0.97, "r²SCAN": -0.94, "PBEsol": -1.16, "LDA": -1.14, "methods_agree_on_the_sign": "yes"}, "the wurtzite phase's thickness coupling kt², in %": {"r²SCAN+rVV10": -2.3, "r²SCAN": -2.2, "PBEsol": -2.6, "LDA": -2.7, "methods_agree_on_the_sign": "yes"}, "the wurtzite phase's C33, in GPa": {"r²SCAN+rVV10": 25, "r²SCAN": 25, "PBEsol": 25, "LDA": 26, "methods_agree_on_the_sign": "yes"}}, "r²SCAN+rVV10_structure_of_the_wurtzite_phase": {"cell_A": [[9.375, 0.0, 0.0], [0.0, 10.825, 0.0], [0.0, 0.0, 10.088]], "fractional_positions": {"Al": "0.9989 0.0021 0.0002; 0.1651 0.2504 0.9992; 0.0014 0.1668 0.2504; 0.1588 0.4151 0.2467; 0.9943 0.9994 0.5003; 0.1603 0.2517 0.4998; 0.9997 0.1670 0.7495; 0.1621 0.4179 0.7542; 0.9983 0.5008 0.9997; 0.1643 0.7496 0.0005; 0.0027 0.6673 0.2500; 0.1603 0.9159 0.2454; 0.9936 0.4983 0.5011; 0.1595 0.7534 0.4999; 0.0009 0.6656 0.7498; 0.1623 0.9161 0.7562; 0.3323 0.0002 0.0017; 0.5006 0.2467 0.0058; 0.3299 0.1715 0.2468; 0.5059 0.4089 0.2480; 0.5063 0.2452 0.4948; 0.3309 0.1618 0.7542; 0.3310 0.5018 0.0089; 0.4965 0.7522 0.9951; 0.3290 0.6768 0.2477; 0.5014 0.9199 0.2449; 0.5051 0.7535 0.5064; 0.3278 0.6713 0.7531; 0.5011 0.9171 0.7556; 0.6686 0.0005 0.9994; 0.8340 0.2491 0.9998; 0.6699 0.1638 0.2497; 0.8366 0.4110 0.2507; 0.6739 0.9972 0.4995; 0.8335 0.2485 0.4993; 0.6686 0.1599 0.7486; 0.8385 0.4154 0.7512; 0.6697 0.4967 0.0020; 0.8384 0.7530 0.9966; 0.8383 0.9206 0.2494; 0.6771 0.4985 0.5039; 0.8358 0.7506 0.5058; 0.6714 0.6697 0.7512; 0.8358 0.9174 0.7508", "Lu": "0.3331 0.9998 0.4943; 0.4998 0.4121 0.7507; 0.3305 0.5028 0.4837; 0.6665 0.6691 0.2475", "N": "0.0002 0.0047 0.1873; 0.1641 0.2512 0.1860; 0.9984 0.1638 0.4405; 0.1418 0.4087 0.4310; 0.0003 0.0014 0.6903; 0.1673 0.2507 0.6914; 0.9999 0.1672 0.9379; 0.1661 0.4175 0.9444; 0.9967 0.5018 0.1876; 0.1635 0.7501 0.1871; 0.9979 0.6635 0.4409; 0.1441 0.9110 0.4309; 0.9999 0.4994 0.6905; 0.1631 0.7535 0.6901; 0.0008 0.6656 0.9376; 0.1644 0.9165 0.9449; 0.3302 0.0028 0.1958; 0.5015 0.2435 0.1919; 0.3306 0.1880 0.4317; 0.5238 0.4082 0.4386; 0.3301 0.9954 0.7079; 0.4991 0.2260 0.6810; 0.3329 0.1677 0.9433; 0.4973 0.4158 0.9623; 0.3331 0.5018 0.2047; 0.4822 0.7610 0.1781; 0.3336 0.6939 0.4343; 0.5225 0.9097 0.4309; 0.3155 0.5097 0.6951; 0.4992 0.7506 0.6966; 0.3306 0.6666 0.9418; 0.5011 0.9194 0.9425; 0.6699 0.9996 0.1871; 0.8358 0.2467 0.1893; 0.6715 0.1613 0.4381; 0.8345 0.4134 0.4393; 0.6688 0.9950 0.6897; 0.8323 0.2490 0.6895; 0.6667 0.1670 0.9388; 0.8347 0.4147 0.9391; 0.6712 0.4825 0.1859; 0.8527 0.7608 0.1823; 0.6688 0.6653 0.4602; 0.8347 0.9139 0.4394; 0.6852 0.5072 0.6901; 0.8375 0.7528 0.6942; 0.6677 0.6666 0.9454; 0.8342 0.9189 0.9381"}}, "run_times": ["one phase's search with PET-MAD, and its r²SCAN+rVV10 relaxations in our DFT code (96 atoms): 211 s on 4 vCPUs (AMD EPYC).", "one phase's search with PET-MAD, and its r²SCAN+rVV10 relaxations in our DFT code (96 atoms): 113 s on 8 vCPUs (AMD EPYC).", "one phase's r²SCAN+rVV10 relaxations in our DFT code as a clamped film, with starts and steps from PET-MAD (96 atoms): 120 s on 8 vCPUs (Intel Xeon).", "r²SCAN+rVV10 relaxations and responses to fields and strains, for 1 phase, in our DFT code (96 atoms): 893 s on 16 vCPUs (Intel Xeon 6975P-C).", "the phases relaxed again in r²SCAN, in our DFT code, with steps from PET-MAD (96 atoms): 261 s on 8 vCPUs (Intel Xeon).", "r²SCAN relaxations and responses to fields and strains, for 1 phase, in our DFT code (96 atoms): 563 s on 16 vCPUs (AMD EPYC).", "the phases relaxed again in PBEsol, in our DFT code, with steps from PET-MAD (96 atoms): 203 s on 8 vCPUs (Intel Xeon).", "PBEsol relaxations and responses to fields and strains, for 1 phase, in our DFT code (96 atoms): 408 s on 16 vCPUs (Intel Xeon 6975P-C).", "the phases relaxed again in LDA, in our DFT code, with steps from PET-MAD (96 atoms): 215 s on 8 vCPUs (Intel Xeon).", "LDA relaxations and responses to fields and strains, for 1 phase, in our DFT code (96 atoms): 395 s on 16 vCPUs (AMD EPYC).", "HSE06 single points in our DFT code, with a search for lower electronic states (96 atoms): 247 s on 16 vCPUs (Intel Xeon)."]}